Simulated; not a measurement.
{"formula": "ScSe2", "space_group": "C2/m", "property": "orbital make-up of the electronic states", "method": {"name": "r²SCAN, with Löwdin's projections of the states", "program": "our DFT code", "known_error": "In our tests on 61 crystals, our DFT code and VASP agreed within 0.05 eV on a centre and 1 point on a share nine times in ten, but another choice of orbitals often changes a share by 10 to 60% of itself, and typically moves a centre by 0.1 eV, or by 0.3 for an early metal's d and 0.7 for a metal's p."}, "notes": ["Our DFT code projects the states on free atoms' orbitals, made orthogonal by Löwdin's method, and our own script averages over energy, so counts and shares are approximate.", "A shell's centre is the mean energy of the middle 80% of its filled states, over all its element's atoms, and its marks are the means around their 10% and 90% points. Its count includes its share of the bonds, so a formally empty shell has one too.", "Energies are from the valence-band top, and states are counted down to −17 eV. A shell may have gaps between its marks, so its centre is a mean and needn't be a level. Weight in a distant band can pull a mark far out, and the centre too.", "The shares of the highest filled and the lowest empty state are means over any states that are degenerate with them. Those within 0.3 eV can differ, since a flatter band nearby can outweigh that state.", "The rest of the states lies in shells that aren't named, such as most elements' outer s, or in no orbital, as between the atoms. Most metals' empty p shells aren't projected on, so their neighbours' counts and shares take in part of that weight.", "The d shell of Sc is wide enough to take in part of the neighbours' states, so its weight in the filled states can be too high.", "These states are calculated without spin–orbit coupling, which would split Se 4p."], "caution": "The crystal's structure or ground state is in some doubt; see the notes after the results.", "structure": {"cell": {"a": 14.258, "b": 3.891, "c": 5.368, "beta": 99.62}, "sites": [["Sc", "4i", 0.1761, 0, 0.2167], ["Se", "4i", 0.1872, 0, 0.7227], ["Se", "4i", 0.4589, 0, 0.7885]], "relaxed_in": "r²SCAN", "starting_structure": "a calculated one from the Alexandria database"}, "values": {"filled_shells": {"Sc 3d": {"electrons_per_atom": 1.6, "centre_eV": null, "lower_mark_eV": null, "upper_mark_eV": -1.2}, "Se 4p": {"electrons_per_atom": 4.6, "centre_eV": -2.81, "lower_mark_eV": -4.6, "upper_mark_eV": -1.0}}, "shares_within_0.3_eV_of_the_valence_band_top_percent": {"Se 4p": 89, "Sc 3d": 8, "the rest": 2}, "shares_within_0.3_eV_of_the_conduction_band_bottom_percent": {"Sc 3d": 72, "Se 4p": 21, "the rest": 7}, "shares_of_the_highest_filled_state_percent": {"Se 4p": 95, "Sc 3d": 4, "the rest": 1}, "shares_of_the_lowest_empty_state_percent": {"Sc 3d": 73, "Se 4p": 20, "the rest": 7}}, "ground_state": {"method": "r²SCAN", "program": "our DFT code", "energy_above_hull_meV_per_atom": 58, "magnetic_order": "none"}, "notes_on_the_results": {"notes": ["Part of Sc 3d lies far down, among the s bands, which pull its lower mark down to −8.7 eV, and can pull its centre too, which comes out at −2.87 eV, so neither is given as a value.", "The remaining notes are on the crystal's structure and ground state.", "In r²SCAN, a gap as narrow as this crystal's is often half the real one, or less."]}, "run_times": {"this_property": ["Our DFT code, r²SCAN single point with density of states (6 atoms, 384 k-points, 2,475-point k-mesh for the density of states): 15 s on 16 vCPUs (AMD EPYC)."]}}